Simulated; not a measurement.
{"formula": "TiIrSn", "space_group": "Cm", "property": "Mössbauer parameters", "of": {"nucleus": "119Sn"}, "method": {"name": "r²SCAN", "program": "dft", "known_error": "In our tests its isomer shifts missed 27 measured ones by 0.12 mm/s on average, and its splittings were typically a quarter off, and too large for tin(II)."}, "notes": ["The parameters are for atoms at rest. Velocities are for the γ ray of 23.87 keV. The splitting has the sign of eQVzz, for the excited level's tabulated quadrupole moment Q of −132 mb (Stone, IAEA, INDC(NDS)-0833, 2021). A site's number counts its element's sites in the structure's order.", "The isomer shift is against CaSnO₃ or SnO₂, from the density at the nucleus by a straight line that is fitted to the measured shifts of 27 sites. How well it ranks similar crystals hasn't been tested.", "Spin–orbit coupling is left out, which can move the gradients at and beside Ir and Sn. In our tests it moved some heavy elements' by next to nothing, and Bi's in Bi₂Se₃ by over half.", "The remaining notes are on the crystal's structure and ground state.", "In an intermetallic compound, boride, carbide or silicide of a transition metal, the gap in r²SCAN can be too wide as well as too narrow."], "structure": {"cell": {"a": 7.661, "b": 4.566, "c": 7.47, "beta": 120.5}, "sites": [["Ti", "2a", 0, 0, 0], ["Ti", "2a", 0.0903, 0, 0.5097], ["Ir", "2a", 0.2854, 0, 0.911], ["Ir", "2a", 0.3388, 0, 0.3552], ["Sn", "2a", 0.5537, 0, 0.7705], ["Sn", "2a", 0.6422, 0, 0.2812]], "relaxed_in": "r²SCAN", "starting_structure": "a guess, made by putting other elements into another crystal's structure, and relaxing or resizing it with learned potentials"}, "values": {"sites": {"Sn1": {"isomer_shift_mm_per_s": 1.48, "quadrupole_splitting_mm_per_s": -0.33, "Vzz_1e21_V_per_m2": 3.94, "asymmetry": 0.3, "Vzz_axis": "at 51° to its shortest bond (to Ir)"}, "Sn2": {"isomer_shift_mm_per_s": 1.54, "quadrupole_splitting_mm_per_s": -1.62, "Vzz_1e21_V_per_m2": 19.5, "asymmetry": 0.16, "Vzz_axis": "at 88° to its shortest bond (to Ir)"}}, "mean_isomer_shift_mm_per_s": 1.51}, "ground_state": {"method": "r²SCAN", "program": "dft", "energy_above_hull_meV_per_atom": 0, "magnetic_order": "none"}, "notes_on_the_results": {"notes": ["By Löwdin's projections, Sn1's valence shell holds 1.42 s and 3.09 p electrons, of which the p orbital along the axis of Vzz holds 1.00 electrons, and the two across it 1.05 each on average; Sn2's valence shell holds 1.40 s and 3.04 p electrons, of which the p orbital along the axis of Vzz holds 0.87 electrons, and the two across it 1.09 each on average. These counts move charge from anions to cations, so they compare only between sites with like neighbours, and to about 0.03 electron. In our tests such counts followed large changes of a gradient, but not always those of about 10%. In a few test crystals an s electron was worth about +3.6 mm/s of shift, and a p electron −0.4."]}, "run_times": {"this_property": ["r²SCAN single point with electric field gradients (6 atoms, 324 k-points): 27 s on 4 vCPUs (AMD EPYC).", "r²SCAN single point (6 atoms, 324 k-points): 31 s on 4 vCPUs (AMD EPYC).", "Together these used 3.9 vCPU-minutes."]}}